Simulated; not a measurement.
{"material": "amorphous Ba₀.₇B₀.₃O₁.₁₅ on 4H-SiC", "family": "amorphous insulators on GaN and silicon carbide", "design": {"channel": "4H-SiC", "host": "Ba", "guest": "B", "share": 0.3, "nitrogen": 0}, "what": "one periodic stack of amorphous Ba₀.₇B₀.₃O₁.₁₅ and 4H-SiC(0001), with two interfaces", "formula": "Ba28B12C120H24O58Si120", "method": "Quenched from the melt with the learned potential PET-MAD, and partly relaxed in r²SCAN with the channel's inner planes held. The barriers use this stack's line-up, HSE06 edges for the channel, and dielectric-dependent PBE0 edges for the vibrating glass. The channel is two mirrored halves, whose backs are capped with hydrogen and face each other across a gap.", "check_against_measurements": {"summary": "Barriers for holes were compared with 18 photoemission values from three groups, mostly of simple oxides on GaN. A change of insulator within one group's values was 0.63 eV off, against 1.03 eV for predicting no change, but among the metal oxides alone it was hardly better than predicting no change. Barriers for electrons failed the same check (1.6 eV off, no better than no change), and oxynitrides, the interface's own dipole and the other properties are unchecked.", "properties": {"barrier for holes": {"bar": "missed, with an error in a change of 0.63 eV, where 0.5 was allowed and predicting no change gives 1.03", "least_change_taken_as_resolved": "0.65 eV"}}, "failed": {"barrier for electrons": "an error in a change of 1.63 eV, against a bar of 0.50 and 1.60 for predicting no change"}}, "known_limit": "Against 12 measured cases on GaN and SiC, ten of this method's conduction edges were within about 0.8 eV, as often high as low. MgO's was about 3 eV too low, and that of an oxide of Al and Ti 1.5 eV too high. So a change in the barrier for electrons between insulators was no better than predicting none.", "caveats": ["By our own rule, a cell is partly crystallised if its cations' strongest Bragg peak is over half a perfect crystal's. Glassy ones have 0.15 to 0.4 of it, and some lie between.", "The hybrid's gaps of these glasses can miss those of real films by about 2 eV either way. Silica's is 9.9 eV against a measured 8.9 (Afanas'ev and Stesmans, 2000), and MgO's barriers on GaN are 2.3 eV for holes and 0.1 for electrons, against a measured 1.2 and 2.8 (Supardan and colleagues, 2019)."], "quench_ps": 13.8, "partly_crystallised": false, "strongest_bragg_peak_of_the_cations": 0.229, "barriers_ev": {"electrons": -0.526, "holes": 2.459}, "r2scan_gap_at_one_k_point_ev": 0.853, "largest_force_left_ev_angstrom": 0.289, "structure_from_learned_potential": {"lattice_angstrom": [[9.228, 5.328, 0.0], [-9.228, 5.328, 0.0], [0.0, 0.0, 48.9]], "sites_fractional": [["Si", 0.996, 0.4959, 0.5629], ["Si", 0.1673, 0.8335, 0.562], ["Si", 0.9946, 0.9924, 0.5601], ["Si", 0.1697, 0.3413, 0.5595], ["Si", 0.3305, 0.6647, 0.5602], ["Si", 0.3321, 0.1708, 0.5641], ["Si", 0.4939, 0.5048, 0.5591], ["Si", 0.6716, 0.8342, 0.5586], ["Si", 0.506, 0.0022, 0.5637], ["Si", 0.6652, 0.3361, 0.5627], ["Si", 0.8303, 0.668, 0.5595], ["Si", 0.8411, 0.1655, 0.5611], ["C", 0.1641, 0.6655, 0.5487], ["C", 0.3366, 0.0036, 0.5501], ["C", 0.1638, 0.1661, 0.5497], ["C", 0.3313, 0.5027, 0.5453], ["C", 0.5008, 0.8339, 0.549], ["C", 0.4974, 0.3353, 0.5491], ["C", 0.6645, 0.6655, 0.5463], ["C", 0.8348, 0.9997, 0.5462], ["C", 0.6705, 0.1689, 0.5496], ["C", 0.8318, 0.5005, 0.5487], ["C", 0.0009, 0.8315, 0.5472], ["C", 0.0008, 0.3349, 0.5476], ["Si", 0.1657, 0.6661, 0.5097], ["Si", 0.3344, 0.0012, 0.5104], ["Si", 0.1662, 0.1662, 0.5098], ["Si", 0.3328, 0.5005, 0.5079], ["Si", 0.4998, 0.8338, 0.5095], ["Si", 0.4994, 0.333, 0.5098], ["Si", 0.6661, 0.6661, 0.5083], ["Si", 0.8338, 0.0004, 0.5084], ["Si", 0.6671, 0.1671, 0.5101], ["Si", 0.8331, 0.4998, 0.5096], ["Si", 0.0005, 0.8329, 0.5089], ["Si", 1.0, 0.3339, 0.5092], ["C", 0.1667, 0.5, 0.4962], ["C", 0.3333, 0.8333, 0.4962], ["C", 0.1667, 1.0, 0.4962], ["C", 0.3333, 0.3333, 0.4962], ["C", 0.5, 0.6667, 0.4962], ["C", 0.5, 0.1667, 0.4962], ["C", 0.6667, 0.5, 0.4962], ["C", 0.8333, 0.8333, 0.4962], ["C", 0.6667, 1.0, 0.4962], ["C", 0.8333, 0.3333, 0.4962], ["C", 0.0, 0.6667, 0.4962], ["C", 0.0, 0.1667, 0.4962], ["Si", 0.1667, 0.5, 0.4574], ["Si", 0.3333, 0.8333, 0.4574], ["Si", 0.1667, 1.0, 0.4574], ["Si", 0.3333, 0.3333, 0.4574], ["Si", 0.5, 0.6667, 0.4574], ["Si", 0.5, 0.1667, 0.4574], ["Si", 0.6667, 0.5, 0.4574], ["Si", 0.8333, 0.8333, 0.4574], ["Si", 0.6667, 1.0, 0.4574], ["Si", 0.8333, 0.3333, 0.4574], ["Si", 0.0, 0.6667, 0.4574], ["Si", 0.0, 0.1667, 0.4574], ["C", 0.1667, 0.6667, 0.4445], ["C", 0.3333, 0.0, 0.4445], ["C", 0.1667, 0.1667, 0.4445], ["C", 0.3333, 0.5, 0.4445], ["C", 0.5, 0.8333, 0.4445], ["C", 0.5, 0.3333, 0.4445], ["C", 0.6667, 0.6667, 0.4445], ["C", 0.8333, 0.0, 0.4445], ["C", 0.6667, 0.1667, 0.4445], ["C", 0.8333, 0.5, 0.4445], ["C", 0.0, 0.8333, 0.4445], ["C", 0.0, 0.3333, 0.4445], ["Si", 0.1667, 0.6667, 0.4059], ["Si", 0.3333, 0.0, 0.4059], ["Si", 0.1667, 0.1667, 0.4059], ["Si", 0.3333, 0.5, 0.4059], ["Si", 0.5, 0.8333, 0.4059], ["Si", 0.5, 0.3333, 0.4059], ["Si", 0.6667, 0.6667, 0.4059], ["Si", 0.8333, 0.0, 0.4059], ["Si", 0.6667, 0.1667, 0.4059], ["Si", 0.8333, 0.5, 0.4059], ["Si", 0.0, 0.8333, 0.4059], ["Si", 0.0, 0.3333, 0.4059], ["C", 1.0, 0.5, 0.3932], ["C", 0.1667, 0.8333, 0.3932], ["C", 0.0, 0.0, 0.3932], ["C", 0.1667, 0.3333, 0.3932], ["C", 0.3333, 0.6667, 0.3932], ["C", 0.3333, 0.1667, 0.3932], ["C", 0.5, 0.5, 0.3932], ["C", 0.6667, 0.8333, 0.3932], ["C", 0.5, 1.0, 0.3932], ["C", 0.6667, 0.3333, 0.3932], ["C", 0.8333, 0.6667, 0.3932], ["C", 0.8333, 0.1667, 0.3932], ["Si", 1.0, 0.5, 0.3545], ["Si", 0.1667, 0.8333, 0.3545], ["Si", 0.0, 0.0, 0.3545], ["Si", 0.1667, 0.3333, 0.3545], ["Si", 0.3333, 0.6667, 0.3545], ["Si", 0.3333, 0.1667, 0.3545], ["Si", 0.5, 0.5, 0.3545], ["Si", 0.6667, 0.8333, 0.3545], ["Si", 0.5, 1.0, 0.3545], ["Si", 0.6667, 0.3333, 0.3545], ["Si", 0.8333, 0.6667, 0.3545], ["Si", 0.8333, 0.1667, 0.3545], ["C", 0.1667, 0.6667, 0.3416], ["C", 0.3333, 0.0, 0.3416], ["C", 0.1667, 0.1667, 0.3416], ["C", 0.3333, 0.5, 0.3416], ["C", 0.5, 0.8333, 0.3416], ["C", 0.5, 0.3333, 0.3416], ["C", 0.6667, 0.6667, 0.3416], ["C", 0.8333, 0.0, 0.3416], ["C", 0.6667, 0.1667, 0.3416], ["C", 0.8333, 0.5, 0.3416], ["C", 0.0, 0.8333, 0.3416], ["C", 0.0, 0.3333, 0.3416], ["H", 0.1667, 0.6667, 0.3197], ["H", 0.3333, 0.0, 0.3197], ["H", 0.1667, 0.1667, 0.3197], ["H", 0.3333, 0.5, 0.3197], ["H", 0.5, 0.8333, 0.3197], ["H", 0.5, 0.3333, 0.3197], ["H", 0.6667, 0.6667, 0.3197], ["H", 0.8333, 0.0, 0.3197], ["H", 0.6667, 0.1667, 0.3197], ["H", 0.8333, 0.5, 0.3197], ["H", 0.0, 0.8333, 0.3197], ["H", 0.0, 0.3333, 0.3197], ["Si", 0.0046, 0.507, 0.9977], ["Si", 0.1659, 0.8365, 0.9984], ["Si", 0.9979, 0.0024, 0.9987], ["Si", 0.1748, 0.3434, 0.9979], ["Si", 0.3343, 0.673, 0.998], ["Si", 0.3315, 0.1677, 0.0098], ["Si", 0.5026, 0.5016, 0.999], ["Si", 0.6658, 0.8374, 0.9979], ["Si", 0.5021, 0.0045, 0.9987], ["Si", 0.6687, 0.3332, 0.9991], ["Si", 0.8335, 0.667, 0.0096], ["Si", 0.8361, 0.1702, 0.9967], ["C", 0.1678, 0.672, 0.0123], ["C", 0.3322, 0.0002, 0.0133], ["C", 0.1646, 0.1697, 0.0128], ["C", 0.3387, 0.5066, 0.0122], ["C", 0.5009, 0.8371, 0.0121], ["C", 0.5013, 0.3348, 0.0132], ["C", 0.6666, 0.6692, 0.0129], ["C", 0.8332, 0.0023, 0.0119], ["C", 0.6695, 0.1691, 0.0123], ["C", 0.8344, 0.4998, 0.0132], ["C", 0.0005, 0.8365, 0.0131], ["C", 0.0038, 0.3381, 0.011], ["Si", 0.1672, 0.6671, 0.0507], ["Si", 0.3336, 0.9984, 0.0522], ["Si", 0.1648, 0.1677, 0.0521], ["Si", 0.3337, 0.5017, 0.0507], ["Si", 0.5006, 0.8344, 0.0506], ["Si", 0.501, 0.3342, 0.0523], ["Si", 0.6653, 0.6678, 0.0521], ["Si", 0.8325, 0.0008, 0.0505], ["Si", 0.6678, 0.1665, 0.0507], ["Si", 0.8341, 0.4985, 0.0521], ["Si", 0.0008, 0.8345, 0.0522], ["Si", 0.001, 0.3345, 0.0501], ["C", 0.1667, 0.5, 0.0643], ["C", 0.3333, 0.8333, 0.0643], ["C", 0.1667, 1.0, 0.0643], ["C", 0.3333, 0.3333, 0.0643], ["C", 0.5, 0.6667, 0.0643], ["C", 0.5, 0.1667, 0.0643], ["C", 0.6667, 0.5, 0.0643], ["C", 0.8333, 0.8333, 0.0643], ["C", 0.6667, 1.0, 0.0643], ["C", 0.8333, 0.3333, 0.0643], ["C", 0.0, 0.6667, 0.0643], ["C", 0.0, 0.1667, 0.0643], ["Si", 0.1667, 0.5, 0.103], ["Si", 0.3333, 0.8333, 0.103], ["Si", 0.1667, 1.0, 0.103], ["Si", 0.3333, 0.3333, 0.103], ["Si", 0.5, 0.6667, 0.103], ["Si", 0.5, 0.1667, 0.103], ["Si", 0.6667, 0.5, 0.103], ["Si", 0.8333, 0.8333, 0.103], ["Si", 0.6667, 1.0, 0.103], ["Si", 0.8333, 0.3333, 0.103], ["Si", 0.0, 0.6667, 0.103], ["Si", 0.0, 0.1667, 0.103], ["C", 0.1667, 0.6667, 0.1159], ["C", 0.3333, 0.0, 0.1159], ["C", 0.1667, 0.1667, 0.1159], ["C", 0.3333, 0.5, 0.1159], ["C", 0.5, 0.8333, 0.1159], ["C", 0.5, 0.3333, 0.1159], ["C", 0.6667, 0.6667, 0.1159], ["C", 0.8333, 0.0, 0.1159], ["C", 0.6667, 0.1667, 0.1159], ["C", 0.8333, 0.5, 0.1159], ["C", 0.0, 0.8333, 0.1159], ["C", 0.0, 0.3333, 0.1159], ["Si", 0.1667, 0.6667, 0.1545], ["Si", 0.3333, 0.0, 0.1545], ["Si", 0.1667, 0.1667, 0.1545], ["Si", 0.3333, 0.5, 0.1545], ["Si", 0.5, 0.8333, 0.1545], ["Si", 0.5, 0.3333, 0.1545], ["Si", 0.6667, 0.6667, 0.1545], ["Si", 0.8333, 0.0, 0.1545], ["Si", 0.6667, 0.1667, 0.1545], ["Si", 0.8333, 0.5, 0.1545], ["Si", 0.0, 0.8333, 0.1545], ["Si", 0.0, 0.3333, 0.1545], ["C", 1.0, 0.5, 0.1672], ["C", 0.1667, 0.8333, 0.1672], ["C", 0.0, 0.0, 0.1672], ["C", 0.1667, 0.3333, 0.1672], ["C", 0.3333, 0.6667, 0.1672], ["C", 0.3333, 0.1667, 0.1672], ["C", 0.5, 0.5, 0.1672], ["C", 0.6667, 0.8333, 0.1672], ["C", 0.5, 1.0, 0.1672], ["C", 0.6667, 0.3333, 0.1672], ["C", 0.8333, 0.6667, 0.1672], ["C", 0.8333, 0.1667, 0.1672], ["Si", 1.0, 0.5, 0.206], ["Si", 0.1667, 0.8333, 0.206], ["Si", 0.0, 0.0, 0.206], ["Si", 0.1667, 0.3333, 0.206], ["Si", 0.3333, 0.6667, 0.206], ["Si", 0.3333, 0.1667, 0.206], ["Si", 0.5, 0.5, 0.206], ["Si", 0.6667, 0.8333, 0.206], ["Si", 0.5, 1.0, 0.206], ["Si", 0.6667, 0.3333, 0.206], ["Si", 0.8333, 0.6667, 0.206], ["Si", 0.8333, 0.1667, 0.206], ["C", 0.1667, 0.6667, 0.2189], ["C", 0.3333, 0.0, 0.2189], ["C", 0.1667, 0.1667, 0.2189], ["C", 0.3333, 0.5, 0.2189], ["C", 0.5, 0.8333, 0.2189], ["C", 0.5, 0.3333, 0.2189], ["C", 0.6667, 0.6667, 0.2189], ["C", 0.8333, 0.0, 0.2189], ["C", 0.6667, 0.1667, 0.2189], ["C", 0.8333, 0.5, 0.2189], ["C", 0.0, 0.8333, 0.2189], ["C", 0.0, 0.3333, 0.2189], ["H", 0.1667, 0.6667, 0.2407], ["H", 0.3333, 0.0, 0.2407], ["H", 0.1667, 0.1667, 0.2407], ["H", 0.3333, 0.5, 0.2407], ["H", 0.5, 0.8333, 0.2407], ["H", 0.5, 0.3333, 0.2407], ["H", 0.6667, 0.6667, 0.2407], ["H", 0.8333, 0.0, 0.2407], ["H", 0.6667, 0.1667, 0.2407], ["H", 0.8333, 0.5, 0.2407], ["H", 0.0, 0.8333, 0.2407], ["H", 0.0, 0.3333, 0.2407], ["O", 0.7487, 0.6452, 0.8187], ["O", 0.1084, 0.952, 0.7975], ["O", 0.981, 0.4803, 0.5959], ["Ba", 0.5368, 0.4219, 0.6302], ["O", 0.5646, 0.0126, 0.663], ["O", 0.6226, 0.0689, 0.713], ["O", 0.3315, 0.5045, 0.6334], ["Ba", 0.8609, 0.9096, 0.6804], ["O", 0.3263, 0.1811, 0.5977], ["Ba", 0.3031, 0.4797, 0.8533], ["O", 0.8581, 0.0088, 0.8556], ["O", 0.1455, 0.7485, 0.871], ["Ba", 0.5207, 0.9079, 0.7625], ["B", 0.3229, 0.5083, 0.6041], ["O", 0.5962, 0.6299, 0.856], ["O", 0.0377, 0.5229, 0.7216], ["O", 0.3267, 0.9781, 0.7791], ["O", 0.6608, 0.8218, 0.9652], ["O", 0.9914, 0.1001, 0.7581], ["Ba", 0.8265, 0.3538, 0.9272], ["O", 0.6591, 0.7121, 0.7347], ["O", 0.8173, 0.8226, 0.6327], ["O", 0.8683, 0.1583, 0.5937], ["Ba", 0.5378, 0.7928, 0.6288], ["B", 0.2959, 0.823, 0.8698], ["Ba", 0.3616, 0.1723, 0.7086], ["Ba", 0.6099, 0.9764, 0.9259], ["O", 0.2239, 0.1076, 0.7585], ["O", 0.9966, 0.5217, 0.9653], ["O", 0.3271, 0.6758, 0.9652], ["O", 0.8112, 0.581, 0.9047], ["Ba", 0.9292, 0.1671, 0.8086], ["B", 0.2135, 0.0032, 0.7777], ["O", 0.7055, 0.9337, 0.7944], ["O", 0.2012, 0.2867, 0.7349], ["Ba", 0.8315, 0.7454, 0.9432], ["Ba", 0.0554, 0.1753, 0.9285], ["Ba", 0.5825, 0.3839, 0.8808], ["Ba", 0.2719, 0.5863, 0.6838], ["Ba", 0.9815, 0.6582, 0.6271], ["O", 0.4196, 0.6744, 0.7295], ["Ba", 0.8973, 0.7702, 0.8653], ["O", 0.9658, 0.7313, 0.6844], ["O", 0.363, 0.9224, 0.8488], ["B", 0.6198, 0.5706, 0.8321], ["O", 0.9368, 0.1757, 0.6717], ["O", 0.8197, 0.6897, 0.593], ["O", 0.4867, 0.0115, 0.9665], ["B", 0.0281, 0.5983, 0.7405], ["O", 0.5193, 0.9978, 0.5973], ["O", 0.1979, 0.3459, 0.9655], ["O", 0.6014, 0.3538, 0.7496], ["O", 0.5623, 0.6936, 0.6894], ["Ba", 0.9317, 0.2405, 0.7201], ["O", 0.6612, 0.3428, 0.596], ["Ba", 0.0794, 0.1734, 0.6264], ["O", 0.8547, 0.1505, 0.8943], ["Ba", 0.1723, 0.7378, 0.8117], ["B", 0.133, 0.1652, 0.7508], ["O", 0.1983, 0.3773, 0.5927], ["O", 0.5102, 0.4316, 0.8254], ["O", 0.8519, 0.9285, 0.9021], ["O", 0.1574, 0.9763, 0.6779], ["O", 0.5678, 0.1926, 0.9119], ["B", 0.8275, 0.8279, 0.6036], ["B", 0.5963, 0.0425, 0.6878], ["O", 0.6664, 0.3407, 0.9668], ["Ba", 0.324, 0.1537, 0.8276], ["O", 0.7488, 0.2482, 0.7689], ["B", 0.5468, 0.6945, 0.7177], ["Ba", 0.3831, 0.483, 0.778], ["Ba", 0.5765, 0.8591, 0.8394], ["B", 0.1089, 0.8277, 0.6779], ["O", 0.7031, 0.8359, 0.5916], ["O", 0.5239, 0.4976, 0.9667], ["O", 0.4667, 0.5227, 0.592], ["Ba", 0.1646, 0.7085, 0.9285], ["O", 0.3404, 0.3469, 0.8996], ["O", 0.0051, 0.9996, 0.9663], ["O", 0.0121, 0.6649, 0.7602], ["O", 0.1983, 0.7767, 0.6684], ["Ba", 0.4129, 0.5612, 0.931], ["B", 0.6749, 0.3014, 0.7596], ["Ba", 0.7723, 0.2405, 0.6273], ["O", 0.837, 0.1691, 0.9639], ["O", 0.556, 0.335, 0.6779], ["Ba", 0.7247, 0.5385, 0.7057], ["O", 0.3756, 0.7896, 0.8885], ["O", 0.159, 0.8532, 0.966], ["Ba", 0.414, 0.1943, 0.9455], ["O", 0.9665, 0.9557, 0.5936], ["O", 0.3543, 0.6587, 0.8078], ["B", 0.8545, 0.0314, 0.8832], ["O", 0.3266, 0.642, 0.5941], ["Ba", 0.3362, 0.0013, 0.6297], ["O", 0.1646, 0.8311, 0.5953], ["O", 0.1954, 0.291, 0.8184], ["Ba", 0.8409, 0.8125, 0.7758]]}, "structure_after_r2scan": {"lattice_angstrom": [[9.228, 5.328, 0.0], [-9.228, 5.328, 0.0], [0.0, 0.0, 48.9]], "sites_fractional": [["Si", 0.9959, 0.4932, 0.5619], ["Si", 0.1647, 0.8295, 0.5614], ["Si", 0.9945, 0.9916, 0.5593], ["Si", 0.1691, 0.3382, 0.5588], ["Si", 0.3297, 0.6619, 0.56], ["Si", 0.3309, 0.1668, 0.5636], ["Si", 0.4942, 0.5029, 0.5591], ["Si", 0.6711, 0.8329, 0.5585], ["Si", 0.5046, 0.9999, 0.5633], ["Si", 0.6657, 0.3363, 0.5623], ["Si", 0.8307, 0.6676, 0.5589], ["Si", 0.8408, 0.1645, 0.5606], ["C", 0.1642, 0.6633, 0.5484], ["C", 0.3351, 0.0004, 0.5501], ["C", 0.1638, 0.1644, 0.5493], ["C", 0.3317, 0.5008, 0.5453], ["C", 0.5001, 0.8319, 0.5491], ["C", 0.4969, 0.3334, 0.5491], ["C", 0.6638, 0.6641, 0.5463], ["C", 0.8337, 0.9984, 0.546], ["C", 0.6698, 0.1681, 0.5498], ["C", 0.832, 0.5001, 0.5484], ["C", 0.0007, 0.8307, 0.5467], ["C", 0.0009, 0.3327, 0.5471], ["Si", 0.1658, 0.6657, 0.5095], ["Si", 0.3341, 0.0005, 0.5102], ["Si", 0.166, 0.1658, 0.5095], ["Si", 0.3329, 0.5003, 0.5079], ["Si", 0.4997, 0.8332, 0.5095], ["Si", 0.4992, 0.3329, 0.5097], ["Si", 0.6659, 0.6657, 0.5083], ["Si", 0.8335, 0.0, 0.5083], ["Si", 0.6671, 0.167, 0.5101], ["Si", 0.8331, 0.4999, 0.5094], ["Si", 0.0004, 0.8327, 0.5086], ["Si", 0.0001, 0.3335, 0.5089], ["C", 0.1667, 0.5, 0.4962], ["C", 0.3333, 0.8333, 0.4962], ["C", 0.1667, 1.0, 0.4962], ["C", 0.3333, 0.3333, 0.4962], ["C", 0.5, 0.6667, 0.4962], ["C", 0.5, 0.1667, 0.4962], ["C", 0.6667, 0.5, 0.4962], ["C", 0.8333, 0.8333, 0.4962], ["C", 0.6667, 1.0, 0.4962], ["C", 0.8333, 0.3333, 0.4962], ["C", 0.0, 0.6667, 0.4962], ["C", 0.0, 0.1667, 0.4962], ["Si", 0.1667, 0.5, 0.4574], ["Si", 0.3333, 0.8333, 0.4574], ["Si", 0.1667, 1.0, 0.4574], ["Si", 0.3333, 0.3333, 0.4574], ["Si", 0.5, 0.6667, 0.4574], ["Si", 0.5, 0.1667, 0.4574], ["Si", 0.6667, 0.5, 0.4574], ["Si", 0.8333, 0.8333, 0.4574], ["Si", 0.6667, 1.0, 0.4574], ["Si", 0.8333, 0.3333, 0.4574], ["Si", 0.0, 0.6667, 0.4574], ["Si", 0.0, 0.1667, 0.4574], ["C", 0.1667, 0.6667, 0.4445], ["C", 0.3333, 0.0, 0.4445], ["C", 0.1667, 0.1667, 0.4445], ["C", 0.3333, 0.5, 0.4445], ["C", 0.5, 0.8333, 0.4445], ["C", 0.5, 0.3333, 0.4445], ["C", 0.6667, 0.6667, 0.4445], ["C", 0.8333, 0.0, 0.4445], ["C", 0.6667, 0.1667, 0.4445], ["C", 0.8333, 0.5, 0.4445], ["C", 0.0, 0.8333, 0.4445], ["C", 0.0, 0.3333, 0.4445], ["Si", 0.1667, 0.6667, 0.4059], ["Si", 0.3333, 0.0, 0.4059], ["Si", 0.1667, 0.1667, 0.4059], ["Si", 0.3333, 0.5, 0.4059], ["Si", 0.5, 0.8333, 0.4059], ["Si", 0.5, 0.3333, 0.4059], ["Si", 0.6667, 0.6667, 0.4059], ["Si", 0.8333, 0.0, 0.4059], ["Si", 0.6667, 0.1667, 0.4059], ["Si", 0.8333, 0.5, 0.4059], ["Si", 0.0, 0.8333, 0.4059], ["Si", 0.0, 0.3333, 0.4059], ["C", 1.0, 0.5, 0.3932], ["C", 0.1667, 0.8333, 0.3932], ["C", 0.0, 0.0, 0.3932], ["C", 0.1667, 0.3333, 0.3932], ["C", 0.3333, 0.6667, 0.3932], ["C", 0.3333, 0.1667, 0.3932], ["C", 0.5, 0.5, 0.3932], ["C", 0.6667, 0.8333, 0.3932], ["C", 0.5, 1.0, 0.3932], ["C", 0.6667, 0.3333, 0.3932], ["C", 0.8333, 0.6667, 0.3932], ["C", 0.8333, 0.1667, 0.3932], ["Si", 1.0, 0.5, 0.3545], ["Si", 0.1667, 0.8333, 0.3545], ["Si", 0.0, 0.0, 0.3545], ["Si", 0.1667, 0.3333, 0.3545], ["Si", 0.3333, 0.6667, 0.3545], ["Si", 0.3333, 0.1667, 0.3545], ["Si", 0.5, 0.5, 0.3545], ["Si", 0.6667, 0.8333, 0.3545], ["Si", 0.5, 1.0, 0.3545], ["Si", 0.6667, 0.3333, 0.3545], ["Si", 0.8333, 0.6667, 0.3545], ["Si", 0.8333, 0.1667, 0.3545], ["C", 0.1667, 0.6667, 0.3416], ["C", 0.3333, 0.0, 0.3416], ["C", 0.1667, 0.1667, 0.3416], ["C", 0.3333, 0.5, 0.3416], ["C", 0.5, 0.8333, 0.3416], ["C", 0.5, 0.3333, 0.3416], ["C", 0.6667, 0.6667, 0.3416], ["C", 0.8333, 0.0, 0.3416], ["C", 0.6667, 0.1667, 0.3416], ["C", 0.8333, 0.5, 0.3416], ["C", 0.0, 0.8333, 0.3416], ["C", 0.0, 0.3333, 0.3416], ["H", 0.1667, 0.6667, 0.3197], ["H", 0.3333, 0.0, 0.3197], ["H", 0.1667, 0.1667, 0.3197], ["H", 0.3333, 0.5, 0.3197], ["H", 0.5, 0.8333, 0.3197], ["H", 0.5, 0.3333, 0.3197], ["H", 0.6667, 0.6667, 0.3197], ["H", 0.8333, 0.0, 0.3197], ["H", 0.6667, 0.1667, 0.3197], ["H", 0.8333, 0.5, 0.3197], ["H", 0.0, 0.8333, 0.3197], ["H", 0.0, 0.3333, 0.3197], ["Si", 0.0022, 0.5044, 0.9976], ["Si", 0.1672, 0.8365, 0.9986], ["Si", 0.9946, 0.9962, 0.9986], ["Si", 0.1717, 0.3383, 0.9975], ["Si", 0.3339, 0.6701, 0.9977], ["Si", 0.3307, 0.1662, 0.0091], ["Si", 0.5019, 0.4998, 0.9988], ["Si", 0.6652, 0.8352, 0.9982], ["Si", 0.5023, 0.0016, 0.9991], ["Si", 0.6662, 0.3303, 0.9991], ["Si", 0.8336, 0.6653, 0.0094], ["Si", 0.8347, 0.1669, 0.9968], ["C", 0.1673, 0.6696, 0.0117], ["C", 0.3334, 0.9999, 0.0134], ["C", 0.1626, 0.1659, 0.0123], ["C", 0.3364, 0.503, 0.0116], ["C", 0.4998, 0.8341, 0.0121], ["C", 0.5003, 0.3335, 0.0132], ["C", 0.6663, 0.6673, 0.0128], ["C", 0.8323, 0.0004, 0.0119], ["C", 0.6692, 0.1673, 0.0122], ["C", 0.8328, 0.4974, 0.0129], ["C", 0.0008, 0.8341, 0.0133], ["C", 0.0024, 0.3359, 0.0106], ["Si", 0.167, 0.6667, 0.0505], ["Si", 0.3338, 0.9987, 0.0522], ["Si", 0.1645, 0.167, 0.0518], ["Si", 0.3334, 0.5009, 0.0504], ["Si", 0.5005, 0.8339, 0.0506], ["Si", 0.5005, 0.3337, 0.0522], ["Si", 0.6655, 0.6674, 0.052], ["Si", 0.8324, 0.0004, 0.0505], ["Si", 0.6677, 0.1662, 0.0506], ["Si", 0.8338, 0.4982, 0.0521], ["Si", 0.0006, 0.8339, 0.0522], ["Si", 0.001, 0.3343, 0.0499], ["C", 0.1667, 0.5, 0.0643], ["C", 0.3333, 0.8333, 0.0643], ["C", 0.1667, 1.0, 0.0643], ["C", 0.3333, 0.3333, 0.0643], ["C", 0.5, 0.6667, 0.0643], ["C", 0.5, 0.1667, 0.0643], ["C", 0.6667, 0.5, 0.0643], ["C", 0.8333, 0.8333, 0.0643], ["C", 0.6667, 1.0, 0.0643], ["C", 0.8333, 0.3333, 0.0643], ["C", 0.0, 0.6667, 0.0643], ["C", 0.0, 0.1667, 0.0643], ["Si", 0.1667, 0.5, 0.103], ["Si", 0.3333, 0.8333, 0.103], ["Si", 0.1667, 1.0, 0.103], ["Si", 0.3333, 0.3333, 0.103], ["Si", 0.5, 0.6667, 0.103], ["Si", 0.5, 0.1667, 0.103], ["Si", 0.6667, 0.5, 0.103], ["Si", 0.8333, 0.8333, 0.103], ["Si", 0.6667, 1.0, 0.103], ["Si", 0.8333, 0.3333, 0.103], ["Si", 0.0, 0.6667, 0.103], ["Si", 0.0, 0.1667, 0.103], ["C", 0.1667, 0.6667, 0.1159], ["C", 0.3333, 0.0, 0.1159], ["C", 0.1667, 0.1667, 0.1159], ["C", 0.3333, 0.5, 0.1159], ["C", 0.5, 0.8333, 0.1159], ["C", 0.5, 0.3333, 0.1159], ["C", 0.6667, 0.6667, 0.1159], ["C", 0.8333, 0.0, 0.1159], ["C", 0.6667, 0.1667, 0.1159], ["C", 0.8333, 0.5, 0.1159], ["C", 0.0, 0.8333, 0.1159], ["C", 0.0, 0.3333, 0.1159], ["Si", 0.1667, 0.6667, 0.1545], ["Si", 0.3333, 0.0, 0.1545], ["Si", 0.1667, 0.1667, 0.1545], ["Si", 0.3333, 0.5, 0.1545], ["Si", 0.5, 0.8333, 0.1545], ["Si", 0.5, 0.3333, 0.1545], ["Si", 0.6667, 0.6667, 0.1545], ["Si", 0.8333, 0.0, 0.1545], ["Si", 0.6667, 0.1667, 0.1545], ["Si", 0.8333, 0.5, 0.1545], ["Si", 0.0, 0.8333, 0.1545], ["Si", 0.0, 0.3333, 0.1545], ["C", 1.0, 0.5, 0.1672], ["C", 0.1667, 0.8333, 0.1672], ["C", 0.0, 0.0, 0.1672], ["C", 0.1667, 0.3333, 0.1672], ["C", 0.3333, 0.6667, 0.1672], ["C", 0.3333, 0.1667, 0.1672], ["C", 0.5, 0.5, 0.1672], ["C", 0.6667, 0.8333, 0.1672], ["C", 0.5, 1.0, 0.1672], ["C", 0.6667, 0.3333, 0.1672], ["C", 0.8333, 0.6667, 0.1672], ["C", 0.8333, 0.1667, 0.1672], ["Si", 1.0, 0.5, 0.206], ["Si", 0.1667, 0.8333, 0.206], ["Si", 0.0, 0.0, 0.206], ["Si", 0.1667, 0.3333, 0.206], ["Si", 0.3333, 0.6667, 0.206], ["Si", 0.3333, 0.1667, 0.206], ["Si", 0.5, 0.5, 0.206], ["Si", 0.6667, 0.8333, 0.206], ["Si", 0.5, 1.0, 0.206], ["Si", 0.6667, 0.3333, 0.206], ["Si", 0.8333, 0.6667, 0.206], ["Si", 0.8333, 0.1667, 0.206], ["C", 0.1667, 0.6667, 0.2189], ["C", 0.3333, 0.0, 0.2189], ["C", 0.1667, 0.1667, 0.2189], ["C", 0.3333, 0.5, 0.2189], ["C", 0.5, 0.8333, 0.2189], ["C", 0.5, 0.3333, 0.2189], ["C", 0.6667, 0.6667, 0.2189], ["C", 0.8333, 0.0, 0.2189], ["C", 0.6667, 0.1667, 0.2189], ["C", 0.8333, 0.5, 0.2189], ["C", 0.0, 0.8333, 0.2189], ["C", 0.0, 0.3333, 0.2189], ["H", 0.1667, 0.6667, 0.2407], ["H", 0.3333, 0.0, 0.2407], ["H", 0.1667, 0.1667, 0.2407], ["H", 0.3333, 0.5, 0.2407], ["H", 0.5, 0.8333, 0.2407], ["H", 0.5, 0.3333, 0.2407], ["H", 0.6667, 0.6667, 0.2407], ["H", 0.8333, 0.0, 0.2407], ["H", 0.6667, 0.1667, 0.2407], ["H", 0.8333, 0.5, 0.2407], ["H", 0.0, 0.8333, 0.2407], ["H", 0.0, 0.3333, 0.2407], ["O", 0.7459, 0.5765, 0.8194], ["O", 0.0797, 0.8903, 0.7976], ["O", 0.9797, 0.4727, 0.5947], ["Ba", 0.5102, 0.3898, 0.6295], ["O", 0.5559, 0.992, 0.6628], ["O", 0.602, 0.0221, 0.7135], ["O", 0.3237, 0.493, 0.6331], ["Ba", 0.8583, 0.8736, 0.6817], ["O", 0.3244, 0.1715, 0.5974], ["Ba", 0.279, 0.4147, 0.8511], ["O", 0.8346, 0.9673, 0.8551], ["O", 0.1298, 0.7208, 0.8729], ["Ba", 0.4895, 0.8364, 0.7635], ["B", 0.3189, 0.5009, 0.6037], ["O", 0.5759, 0.5789, 0.8516], ["O", 0.0316, 0.477, 0.7227], ["O", 0.3001, 0.9125, 0.7814], ["O", 0.6595, 0.8178, 0.9654], ["O", 0.9575, 0.0127, 0.7538], ["Ba", 0.8137, 0.3359, 0.9283], ["O", 0.6718, 0.6697, 0.7255], ["O", 0.8249, 0.8266, 0.6323], ["O", 0.867, 0.1571, 0.5933], ["Ba", 0.5371, 0.7771, 0.6293], ["B", 0.2791, 0.7824, 0.8704], ["Ba", 0.357, 0.1262, 0.709], ["Ba", 0.5994, 0.9508, 0.9269], ["O", 0.18, 0.0038, 0.754], ["O", 0.9902, 0.5174, 0.9648], ["O", 0.3285, 0.6711, 0.9645], ["O", 0.7795, 0.5491, 0.9047], ["Ba", 0.9106, 0.087, 0.8062], ["B", 0.182, 0.9282, 0.7775], ["O", 0.6788, 0.8523, 0.7935], ["O", 0.1814, 0.2123, 0.7373], ["Ba", 0.8048, 0.7104, 0.9448], ["Ba", 0.0341, 0.1489, 0.9292], ["Ba", 0.5608, 0.3456, 0.881], ["Ba", 0.2609, 0.5525, 0.6822], ["Ba", 0.9689, 0.6378, 0.6256], ["O", 0.4239, 0.6172, 0.7287], ["Ba", 0.8748, 0.7312, 0.866], ["O", 0.9627, 0.691, 0.6837], ["O", 0.3449, 0.8728, 0.8479], ["B", 0.6087, 0.512, 0.8301], ["O", 0.9345, 0.1511, 0.674], ["O", 0.8222, 0.6909, 0.5925], ["O", 0.4881, 0.0049, 0.9666], ["B", 0.0187, 0.5438, 0.7429], ["O", 0.5171, 0.9959, 0.597], ["O", 0.1896, 0.3346, 0.9647], ["O", 0.5979, 0.293, 0.7494], ["O", 0.5505, 0.6888, 0.6855], ["Ba", 0.9179, 0.1884, 0.7214], ["O", 0.6624, 0.3461, 0.5958], ["Ba", 0.0644, 0.1637, 0.6258], ["O", 0.8397, 0.1202, 0.8927], ["Ba", 0.1384, 0.6765, 0.8146], ["B", 0.1018, 0.078, 0.749], ["O", 0.198, 0.3699, 0.5922], ["O", 0.4971, 0.3734, 0.8233], ["O", 0.8302, 0.8957, 0.902], ["O", 0.1507, 0.9399, 0.6783], ["O", 0.5491, 0.1596, 0.9119], ["B", 0.8306, 0.8282, 0.6031], ["B", 0.5819, 0.0046, 0.688], ["O", 0.6596, 0.3344, 0.9665], ["Ba", 0.3144, 0.0936, 0.8262], ["O", 0.7315, 0.1785, 0.771], ["B", 0.5483, 0.6586, 0.7132], ["Ba", 0.3517, 0.4161, 0.7777], ["Ba", 0.5521, 0.804, 0.84], ["B", 0.1063, 0.7924, 0.6778], ["O", 0.7037, 0.8347, 0.5916], ["O", 0.5234, 0.4969, 0.9662], ["O", 0.467, 0.5191, 0.5923], ["Ba", 0.1641, 0.7045, 0.9306], ["O", 0.3156, 0.3123, 0.8976], ["O", 0.9922, 0.98, 0.9661], ["O", 0.9934, 0.6024, 0.7627], ["O", 0.1982, 0.7468, 0.6676], ["Ba", 0.385, 0.5278, 0.931], ["B", 0.6636, 0.2364, 0.761], ["Ba", 0.7449, 0.2152, 0.6254], ["O", 0.8345, 0.1625, 0.9637], ["O", 0.547, 0.3017, 0.6775], ["Ba", 0.7365, 0.4824, 0.7059], ["O", 0.358, 0.7453, 0.8884], ["O", 0.1672, 0.8601, 0.9662], ["Ba", 0.4013, 0.169, 0.9468], ["O", 0.9674, 0.956, 0.5927], ["O", 0.3234, 0.6025, 0.8056], ["B", 0.8351, 0.9971, 0.8827], ["O", 0.3242, 0.6355, 0.594], ["Ba", 0.3233, 0.9799, 0.6287], ["O", 0.1561, 0.8199, 0.5947], ["O", 0.1816, 0.2297, 0.8136], ["Ba", 0.8135, 0.734, 0.7742]]}, "definitions": "The barrier for holes is the channel's valence edge less the insulator's, and that for electrons is the insulator's conduction edge less the channel's. By our own rule, the glass's valence edge passes over one filled level for every 20 anions, which in oxides usually puts it 0.2 to 0.7 eV under the highest, and with nitrogen can put it further. Its conduction edge passes over up to as many empty levels that are spread over fewer than ten atoms.", "run_times": ["r²SCAN and HSE06 on the channel's crystal (8 atoms): 8 s on 16 vCPUs (Intel Xeon).", "melt, quench and vibrations of the glass with PET-MAD, 6 runs (101 atoms): 914 to 1,956 s each on 4 vCPUs (AMD EPYC, Intel Xeon).", "r²SCAN relaxation of the glass in the DFT code, 6 runs (101 atoms): 551 to 1,514 s each on 16 vCPUs (Intel Xeon).", "levels of the glass in the DFT code, once with HSE06 and twice with dielectric-dependent PBE0, 6 runs (101 atoms): 337 to 526 s each on 16 vCPUs (Intel Xeon).", "melt and quench of the insulator on the channel with PET-MAD, 10 runs (266 atoms): 547 to 7,737 s each on 16 vCPUs (AMD EPYC, Intel Xeon).", "r²SCAN relaxation of the stack in the DFT code, 10 runs (362 atoms): 236 to 728 s each on 16 vCPUs (Intel Xeon)."]}